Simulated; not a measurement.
{"formula": "Y2RuAu", "space_group": "Fm-3m", "property": "Mössbauer parameters", "of": {"nucleus": "197Au"}, "method": {"name": "r²SCAN", "program": "dft", "known_error": "In our tests on ten salts, and no alloy, its splittings missed the measured ones by 0.4 mm/s on average, and by as much where they were small."}, "notes": ["The parameters are for atoms at rest. They are calculated with harder PAW data than usual. Velocities are for the γ ray of 77.3 keV.", "The line was fitted to shifts from −1.47 to +2.45 mm/s, so one outside that range may be further off.", "The values leave out spin–orbit coupling."], "values": {"sites": {"Au": {"isomer_shift_mm_per_s": null, "quadrupole_splitting_mm_per_s": 0}}}, "structure": {"cell": {"a": 6.975}, "sites": [["Y", "8c", 0.25, 0.25, 0.25], ["Ru", "4a", 0, 0, 0], ["Au", "4b", 0.5, 0.5, 0.5]], "relaxed_in": "r²SCAN", "starting_structure": "a calculated one from the Materials Project"}, "ground_state": {"method": "r²SCAN", "program": "dft", "energy_above_hull_meV_per_atom": 74, "magnetic_order": "none"}, "notes_on_the_results": {"notes": ["At Au the isomer shift comes out as +5.73 mm/s.", "By Löwdin's projections, Au's d orbitals hold 9.57 electrons. These counts move charge from anions to cations, so they compare only between sites with like neighbours, and to about 0.03 electron.", "The isomer shift is against a source in Pt, from the density at the nucleus by a straight line that is fitted to the measured shifts of 12 sites. It misses those by nearly a fifth of their range, so the shift isn't given as a value.", "The remaining notes are on the crystal's structure and ground state.", "The crystal lies 74 meV per atom above another structure of this formula, one from Alexandria in space group P4/mmm."]}, "run_times": {"this_property": ["r²SCAN single point with electric field gradients, 2 runs (4 atoms, 800 eV cutoff): 28 s (17×17×17 k-mesh) and 75 s (23×23×23 k-mesh) on 4 vCPUs (Intel Xeon).", "r²SCAN single point (4 atoms, 14×14×14 k-mesh): 15 s on 4 vCPUs (Intel Xeon).", "Together these used 7.9 vCPU-minutes."]}}